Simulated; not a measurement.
{"formula": "Na3PrCl6", "space_group": "R3", "property": "effective masses", "method": {"name": "r²SCAN+rVV10 without spin–orbit coupling or phonons, as the bare bands' conductivity masses, averaged over each edge's carriers at 300 K", "program": "Our DFT code and BoltzTraP2 26.3.1"}, "notes": ["A carrier's mass is the harmonic mean over directions.", "The distance to the next band is the least at one k-point, among the states within 0.1 eV of the edge.", "Real 4f levels, which are left out, can lie within the gap, and then take the place of a band edge.", "Coordinates of k are in the reciprocal axes of the conventional cell.", "The remaining notes are on the crystal's structure and ground state.", "Pr is calculated as trivalent, with its 4f electrons held in the core, so their moment and levels are left out. Its PAW file is pslibrary's, regenerated with an added f projector that was set by agreement with VASP.", "The gap in r²SCAN+rVV10 is usually too narrow, but the 4f levels that are left out, above all Pr's and Tb's, can really lie inside a wide gap, and make the real one narrower still."], "caution": "Some of these results are doubtful; see the notes after them.", "structure": {"cell": {"a": 6.992, "c": 18.769}, "sites": [["Na", "3a", 0, 0, 0], ["Na", "3a", 0, 0, 0.2013], ["Na", "3a", 0, 0, 0.4978], ["Pr", "3a", 0, 0, 0.697], ["Cl", "9b", 0.0036, 0.699, 0.6001], ["Cl", "9b", 0.0295, 0.3598, 0.7666]], "relaxed_in": "r²SCAN+rVV10", "starting_structure": "a calculated one from the Alexandria database"}, "values": {"electron_mass_mₑ": 4.5, "electron_masses_by_direction_mₑ": {"in the ab plane": 3.5, "along c": 10}, "electron_density_of_states_mass_mₑ": 11, "effective_density_of_conduction_states_at_300_K_per_cm3": 8.7e+20, "conduction_bottom_at": "zone-boundary point k = (0, 0.5, 1)", "distance_to_the_next_conduction_band_eV": 0.02, "hole_mass_mₑ": 9.1, "hole_masses_by_direction_mₑ": {"in the ab plane": 11, "along c": 7.2}, "hole_density_of_states_mass_mₑ": 11, "effective_density_of_valence_states_at_300_K_per_cm3": 8.6e+20, "valence_top_at": "Γ", "distance_to_the_next_valence_band_eV": 0.0}, "ground_state": {"method": "r²SCAN+rVV10", "program": "our DFT code", "energy_above_hull_meV_per_atom": 54, "magnetic_order_without_4f_moments": "none"}, "notes_on_the_results": {"on_the_method": {"known_error": "We have no test on bands as narrow as its electrons' and holes', whose masses depend strongly on the functional, and whose real carriers often hop as small polarons."}}, "run_times": {"this_property": ["Our DFT code, r²SCAN+rVV10 single point with band energies, 3 runs (10 atoms, 50 k-points): from 12 s (bands at 6 k-points) to 21 s (bands at 40 k-points) on 4 vCPUs (Intel Xeon), summing to 46 s.", "Our DFT code, r²SCAN+rVV10 single point with band energies, 4 runs (10 atoms, 50 k-points): from 17 s (bands at 121 k-points) to 38 s (bands at 320 k-points) on 16 vCPUs (Intel Xeon), summing to 1.9 min.", "BoltzTraP2, band interpolation and Boltzmann transport (10 atoms, 10 bands, 414 irreducible k-points): 20 s on 4 vCPUs (AMD EPYC).", "Together these used 34 vCPU-minutes."]}}